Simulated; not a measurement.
{"formula": "RhSbBr6", "space_group": "C2", "property": "band gap", "method": {"name": "HSE06, without phonons or spin–orbit coupling, but for the values that name the coupling", "program": "dft", "known_error": "In our tests on 13 compounds of Ru, Rh or Os without moments, to which it gave under 2.3 eV, HSE06's gap was always wider than the measured one, by 0.35 eV on average."}, "notes": ["The change that spin–orbit coupling makes to the gap is from HSE06 made self-consistent with it.", "Coordinates of k are in the reciprocal axes of the conventional cell."], "values": {"band_gap_eV": 1.84, "gap_type": "indirect", "valence_top_at": "zone-boundary point k = (0, 0, 0.5)", "conduction_bottom_at": "zone-boundary point k = (0, 1, 0.5)", "least_direct_gap_eV": 2.07, "least_direct_gap_at": "zone-boundary point k = (0.5, 0.5, 0)", "band_gap_with_spin_orbit_eV": 1.81, "least_direct_gap_with_spin_orbit_eV": 2.04}, "structure": {"cell": {"a": 6.695, "b": 11.628, "c": 6.531, "beta": 109.6}, "sites": [["Rh", "2a", 0, 0, 0], ["Sb", "2a", 0, 0.3328, 0], ["Br", "4c", 0.2252, 1.0026, 0.7632], ["Br", "4c", 0.2312, 0.1476, 0.248], ["Br", "4c", 0.2254, 0.8494, 0.2443]], "relaxed_in": "r²SCAN+rVV10", "starting_structure": "a calculated one from the Open Quantum Materials Database"}, "ground_state": {"method": "r²SCAN+rVV10", "program": "dft", "energy_above_hull_meV_per_atom": 39, "band_gap_eV": 1.03, "band_gap_with_spin_orbit_eV": 1.01, "magnetic_order": "none"}, "run_times": {"this_property": ["HSE06 single point with band energies, 2 runs (8 atoms): 17 s (3×3×3 k-mesh, bands at 3 k-points) and 19 s (4×4×4 k-mesh, bands at 2 k-points) on 16 vCPUs (Intel Xeon).", "HSE06+SOC single point with band energies (8 atoms, 3×3×3 k-mesh, bands at 3 k-points): 88 s on 16 vCPUs (Intel Xeon).", "Together these used 33 vCPU-minutes."]}}